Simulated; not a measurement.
{"title": "Later ligand exchange, on amorphous InGaZnO₄ with 6.9 OH per nm²: first MoF₆ binds at O–H and loses F as HF; and in this step the grafted group loses F as HF to another O–H", "sort": "later ligand exchange", "process": "Steps of this sort occur in a precursor's half-cycle of atomic layer deposition. These molecules and this surface are one of many combinations that were calculated for comparison, and need not be a working process.", "equation": "O–H* + O–MoF₅* → (O)₂MoF₄* + HF", "notation": "A star marks what is bound to the surface. The atoms before a grafted atom count the surface's hydrogens that its ligands have taken, and it may be bonded to more.", "surface": "amorphous InGaZnO₄ with 6.9 OH per nm², carrying the product of O–H* + MoF₆ → O–MoF₅* + HF. Its Mo atom is bonded to one O and one OH of the face's own", "molecules": ["MoF₆, molybdenum hexafluoride", "HF, hydrogen fluoride"], "series": [{"series": "on several surfaces: first MoF₆ binds at X–H and loses F as HF; and in this step the grafted group loses F as HF to another X–H", "what_changes": "the surface", "here": "amorphous InGaZnO₄ with 6.9 OH per nm²"}, {"series": "on amorphous InGaZnO₄ with 6.9 OH per nm²: first MF₆ binds at O–H and loses F as HF; and in this step the grafted group loses F as HF to another O–H", "what_changes": "the central atom M", "here": "Mo"}, {"series": "on amorphous InGaZnO₄ with 6.9 OH per nm²: MoF₆ loses one F after another, the first as it arrives from the gas", "what_changes": "the number of ligands already lost", "here": 1}], "method": {"slab": "The slab was cut from a glass that the learned potential PET-MAD-S 1.6 quenched from the melt, and that r²SCAN+rVV10 relaxed to zero stress. Its lower part is held, and carries three split water molecules. That potential placed the water, and annealed the slab, and r²SCAN+rVV10 then chose among several forms. This is one patch of 1.2 nm² of one glass, whose sites differ from each other and from other patches'. For this record DFT relaxed all but the 49 held atoms of the slab's 110 (Ga₁₂In₁₂MoZn₁₂H₁₃O₅₅F₅), in a periodic cell of 10.83 by 10.76 Å at 88° (1.16 nm²) that is 27.5 Å high.", "dft": "Plane-wave PAW DFT in our DFT code, with a cutoff of 570 eV (around which the plane waves fade out), the Γ point alone, Gaussian smearing of 0.01 eV and a dipole correction. Each gas is one molecule in a box, at the same cutoff. Structures were converged on r²SCAN+rVV10's own forces, to 0.03 eV/Å unless a doubt says otherwise, by our optimiser, in which a learned potential only chooses the next point. Each energy is then a single point with a search for lower electronic states, magnetic ones included. The values in HSE06-D3(BJ), rev-vdW-DF2 and RPBE are such single points on r²SCAN+rVV10's structures, and not those methods' own minima or saddles. RPBE has no dispersion term, so can put a state that dispersion binds, as it does a large adsorbed molecule, far too high.", "search": "Paths were searched with the potential PET-MAD (PET-MAD-S 1.6, learned from r²SCAN without spin), with D3(BJ) added. From 30 choices of reacting atoms it relaxed 202 poses with the bonds half made, tried to climb from 32 of them to saddles, and drove the bonds from 20 other starts, and found 22 paths, repeats included. The choices were of these sorts: at an OH bonded to one Ga and one Mo, with that group's own hydrogen; at an OH bonded to two Zn, with that group's own hydrogen; at an OH bonded to one Ga and one In, with that group's own hydrogen; at an OH bonded to one Ga and one In, with the proton of a neighbour, an OH bonded to two Zn; at an OH bonded to one Ga and one In, with the proton of a neighbour, an OH bonded to one Ga and one In; at an OH bonded to two Zn, with the proton of a neighbour, an OH bonded to one Ga and one In; at an O atom bonded to three Ga, with the proton of a neighbour, an OH bonded to one Ga and one In. A second learned potential made 176 further searches for saddles. 4 of the lowest paths were then tried in DFT. The record gives one that runs downhill from the gas if there is one, and otherwise the lowest, preferring those without side reactions. Each saddle has a negative curvature in DFT, and was followed down on both sides. A lower path, or another reaction altogether, may exist. For the product, DFT also began from a like step's form, with this step's elements put in and relaxed on a learned potential.", "zero_point_terms": "They are harmonic, from the vibrations of 5 atoms at and around the reacting bonds, with all the others held. Each is for r²SCAN+rVV10's own states, and needn't suit a method whose value is between others.", "warnings": "The optimiser's points go through the program's interface for dynamics, which can warn of a trajectory's energy whenever the search jumps to an unrelated structure. A real change of electronic state at a given structure shows against its single point, and is then listed as a doubt."}, "known_errors": ["This sort of step missed our check against measurements. Against 4 measured apparent activation energies, of silanes with silica's OH and of water with Al–CH₃, with zero-point terms added, r²SCAN+rVV10 was off by 0.27 eV on average (31% of their mean size), and too low in 2. On the same structures the error was 0.26 eV (30%) in HSE06-D3(BJ), 0.28 eV (33%) in rev-vdW-DF2, 0.48 eV (56%) in RPBE. Of 5 differences over 0.3 eV between those cases, r²SCAN+rVV10 had the right sign in 3, and was off by 0.45 eV (55%) on average. One reference was measured in supercritical CO₂, and one is our slope through two measured rates. No barrier of a metal precursor, or on a nitride, was checked. As a rough test of energies, one molecule's ligand exchanges in r²SCAN+rVV10 released this share of a whole cycle's measured heat, which includes the film's condensation: 72% for Al₂O₃.", "In 97 random steps of this kind, searched with one potential, a second search with twice the tries found a path more than 0.1 eV lower, or one with no barrier, in 16, where barriers averaged 0.9 eV. Three slower ones hadn't ended, and neither search can find a mechanism that wasn't among its routes.", "On our structures, mostly of non-metals, VASP's single points repeated 133 of r²SCAN+rVV10's barriers to 0.008 eV on average (1% of their mean size), and 159 reaction energies to 0.012 eV (1%). A finer k-mesh moved such values by under 0.01 eV on average (under 1%), and by 0.17 eV at most.", "Energies are electronic ones, extrapolated to no smearing, with no zero-point, thermal or entropy terms and no spin–orbit coupling. They hold for this slab and coverage, and the slab's size wasn't varied for this case."], "doubts": ["Some of these results are doubtful; see the notes after them."], "reacting_bonds": {"site_and_mechanism": "at an OH bonded to one Ga and one Mo, with that group's own hydrogen", "bonds_to_form": ["H101–F107"], "bonds_to_break": ["O66–H101"], "bonds_free_to_break_or_stay": ["Mo105–F107"]}, "outcome": "One saddle was found on the path. The path's largest rise is from the surface before the step to the products apart.", "values": [{"quantity": "barrier", "definition": "The energy of the saddle less that of the surface before the step.", "eV": {"r²SCAN+rVV10": 0.98, "HSE06-D3(BJ)": 0.97, "rev-vdW-DF2": 0.92, "RPBE": 0.8}, "agreement": "The slab's 3 methods with dispersion span 0.06 eV, or 6% of r²SCAN+rVV10's value.", "zero_point_term_to_add_eV": {"r²SCAN+rVV10": -0.13}}, {"quantity": "reverse barrier", "definition": "The energy of the saddle less that of the path's end.", "eV": {"r²SCAN+rVV10": 0.35, "HSE06-D3(BJ)": 0.53, "rev-vdW-DF2": 0.41, "RPBE": 0.64}, "agreement": "The slab's 3 methods with dispersion span 0.18 eV, or 51% of r²SCAN+rVV10's value.", "zero_point_term_to_add_eV": {"r²SCAN+rVV10": -0.08}}, {"quantity": "largest rise", "definition": "Each method's own largest rise from one state to a later one, between the reactants and the products, among the states that it calculated. In r²SCAN+rVV10 it's from the surface before the step to the products apart.", "eV": {"r²SCAN+rVV10": 1.07, "HSE06-D3(BJ)": 0.97, "rev-vdW-DF2": 0.92, "RPBE": 0.8}, "agreement": "The slab's 3 methods with dispersion span 0.15 eV, or 14% of r²SCAN+rVV10's value.", "zero_point_term_to_add_eV": {"r²SCAN+rVV10": -0.12}}, {"quantity": "reaction energy", "definition": "The energy of the products apart less that of the surface before the step. It's negative where the step releases energy. The surface after was relaxed from this path's end, and may not be in its lowest form.", "eV": {"r²SCAN+rVV10": 1.07, "HSE06-D3(BJ)": 0.82, "rev-vdW-DF2": 0.89, "RPBE": 0.3}, "agreement": "The slab's 3 methods with dispersion agree on the sign, and span 0.25 eV, or 23% of r²SCAN+rVV10's value. RPBE, without dispersion, has the same sign as r²SCAN+rVV10.", "zero_point_term_to_add_eV": {"r²SCAN+rVV10": -0.12}}, {"quantity": "reaction energy to the lowest product found", "definition": "The same equation's energy, to the lowest product found, which DFT relaxed from a form that this or a like step had reached. This case's series take this value. In it O66 is bonded to Mo105 and Ga81; Mo105 is bonded to O97, O66, F106, F109, F108 and F110.", "eV": {"r²SCAN+rVV10": 0.5, "HSE06-D3(BJ)": 0.13, "rev-vdW-DF2": 0.2, "RPBE": -0.48}, "agreement": "The slab's 3 methods with dispersion agree on the sign, and span 0.37 eV, or 74% of r²SCAN+rVV10's value. RPBE, without dispersion, has the opposite sign to r²SCAN+rVV10."}, {"quantity": "reaction energy before anything leaves", "definition": "The energy of the path's end less that of the surface before the step.", "eV": {"r²SCAN+rVV10": 0.64, "HSE06-D3(BJ)": 0.44, "rev-vdW-DF2": 0.51, "RPBE": 0.16}, "agreement": "The slab's 3 methods with dispersion agree on the sign, and span 0.20 eV, or 31% of r²SCAN+rVV10's value. RPBE, without dispersion, has the same sign as r²SCAN+rVV10.", "zero_point_term_to_add_eV": {"r²SCAN+rVV10": -0.05}}, {"quantity": "desorption energy of what leaves", "definition": "The energy of the products apart less that of the path's end. It includes the surface's relaxation afterwards, and no barrier to it was searched for.", "eV": {"r²SCAN+rVV10": 0.43, "HSE06-D3(BJ)": 0.38, "rev-vdW-DF2": 0.38, "RPBE": 0.15}, "agreement": "The slab's 3 methods with dispersion agree on the sign, and span 0.05 eV, or 12% of r²SCAN+rVV10's value. RPBE, without dispersion, has the same sign as r²SCAN+rVV10.", "zero_point_term_to_add_eV": {"r²SCAN+rVV10": -0.07}}], "rate_constants": {"about": "log₁₀ of rates in s⁻¹ over one saddle at one site, by harmonic transition-state theory. Each takes its method's energies, and r²SCAN+rVV10's quantum vibrations of the atoms that the zero-point terms cover, with those under 50 cm⁻¹ raised to that. The spread is that of the methods with dispersion. It isn't the whole error, since tunnelling, other paths, anharmonic motion and the other atoms' entropy are left out. None is given where a barrier is too low for the theory, or from a molecule that the method binds by under 3kT. They haven't been checked against measurements, and aren't rates of growth or etching.", "tables": [{"of": "From the surface before the step over the saddle.", "rates": [{"celsius": 100, "log10_per_second": {"r²SCAN+rVV10": 1.3, "HSE06-D3(BJ)": 1.5, "rev-vdW-DF2": 2.2, "RPBE": 3.9}, "spread_in_decades": 0.9}, {"celsius": 200, "log10_per_second": {"r²SCAN+rVV10": 3.8, "HSE06-D3(BJ)": 4.0, "rev-vdW-DF2": 4.6, "RPBE": 5.8}, "spread_in_decades": 0.8}, {"celsius": 300, "log10_per_second": {"r²SCAN+rVV10": 5.5, "HSE06-D3(BJ)": 5.6, "rev-vdW-DF2": 6.1, "RPBE": 7.1}, "spread_in_decades": 0.6}, {"celsius": 400, "log10_per_second": {"r²SCAN+rVV10": 6.6, "HSE06-D3(BJ)": 6.7, "rev-vdW-DF2": 7.1, "RPBE": 8.0}, "spread_in_decades": 0.5}]}, {"of": "Backwards from the path's end over the saddle. The molecule can desorb instead, so this doesn't rank gases by how readily they react.", "rates": [{"celsius": 100, "log10_per_second": {"r²SCAN+rVV10": 8.5, "HSE06-D3(BJ)": 6.0, "rev-vdW-DF2": 7.7, "RPBE": null}, "spread_in_decades": 2.5}, {"celsius": 200, "log10_per_second": {"r²SCAN+rVV10": 9.3, "HSE06-D3(BJ)": 7.3, "rev-vdW-DF2": 8.6, "RPBE": null}, "spread_in_decades": 2.0}, {"celsius": 300, "log10_per_second": {"r²SCAN+rVV10": 9.8, "HSE06-D3(BJ)": 8.1, "rev-vdW-DF2": 9.2, "RPBE": null}, "spread_in_decades": 1.7}, {"celsius": 400, "log10_per_second": {"r²SCAN+rVV10": 10.1, "HSE06-D3(BJ)": 8.7, "rev-vdW-DF2": 9.6, "RPBE": null}, "spread_in_decades": 1.4}]}]}, "states": {"about": "All of these are r²SCAN+rVV10's, unless a key names another method. An atom's number is its place in the cell, and a bonded neighbour is any atom within about 1.3 times the sum of the covalent radii, which at a saddle can be a mere contact. Energies count from the surface before the step, with any arriving gas far away. An imaginary wavenumber is from DFT's curvature along a direction that the optimiser's model gave, so its size is a lower limit. Stiff vibrations are the harmonic ones above 1300 cm⁻¹, of the atoms around the reacting bonds alone. A slab's gap and edges are those of the whole thin slab at its k-points, surface states and underside included, so they aren't the material's own. Where a molecule has no bound empty level, its LUMO is a state of its box. The dipole is the whole cell's, and is positive where its positive end is on top.", "in_order": [{"state": "the surface before the step", "is": "a minimum", "energy_eV": 0.0, "lengths_Å": {"H101–F107": 4.35, "O66–H101": 0.97, "Mo105–F107": 1.84}, "stiff_vibrations_per_cm": [3675], "bonded_neighbours_Å": {"O66": "H101 0.97, Ga81 1.97, Mo105 2.05", "H101": "O66 0.97", "Mo105": "O97 1.77, O66 2.05, F107 1.84, F108 1.89, F106 1.91, F110 1.93, F109 2.14", "F107": "Mo105 1.84"}, "bader_charges_e": {"O66": -1.17, "H101": 0.62, "Mo105": 3.09, "F107": -0.55}, "gap_eV": {"r²SCAN+rVV10": 1.32, "HSE06-D3(BJ)": 2.39}, "band_edges_from_the_vacuum_eV": {"r²SCAN+rVV10": {"highest_filled": -6.5, "lowest_empty": -5.17}, "HSE06-D3(BJ)": {"highest_filled": -7.33, "lowest_empty": -4.93}}, "dipole_e_Å": -0.78}, {"state": "the path's start", "is": "a minimum", "energy_eV": 0.0, "lengths_Å": {"H101–F107": 3.12, "O66–H101": 0.97, "Mo105–F107": 1.91}}, {"state": "the saddle", "is": "a saddle", "energy_eV": 0.98, "lengths_Å": {"H101–F107": 1.25, "O66–H101": 1.12, "Mo105–F107": 2.3}, "angles_deg": {"O66–H101–F107": 139, "Mo105–F107–H101": 70}, "imaginary_wavenumber_per_cm": 528, "stiff_vibrations_per_cm": [1923], "bonded_neighbours_Å": {"O66": "H101 1.12, Mo105 1.92, Ga81 1.96", "H101": "O66 1.12, F107 1.25", "Mo105": "O97 1.75, O66 1.92, F108 1.83, F106 1.87, F110 1.91, F109 2.15, F107 2.30", "F107": "H101 1.25, Mo105 2.30"}, "bader_charges_e": {"O66": -1.13, "H101": 0.68, "Mo105": 3.02, "F107": -0.74}, "gap_eV": {"r²SCAN+rVV10": 1.03, "HSE06-D3(BJ)": 2.1}, "dipole_e_Å": -0.59}, {"state": "the path's end", "is": "a minimum", "energy_eV": 0.64, "lengths_Å": {"H101–F107": 0.95, "O66–H101": 1.63, "Mo105–F107": 3.59}, "stiff_vibrations_per_cm": [3399], "bonded_neighbours_Å": {"O66": "Mo105 1.81, Ga81 1.98", "H101": "F107 0.95", "Mo105": "O97 1.76, O66 1.81, F108 1.84, F106 1.86, F110 1.92, F109 2.14", "F107": "H101 0.95"}, "bader_charges_e": {"O66": -1.03, "H101": 0.74, "Mo105": 2.98, "F107": -0.77}, "gap_eV": {"r²SCAN+rVV10": 1.16, "HSE06-D3(BJ)": 2.26}, "dipole_e_Å": -0.48, "other_bonds_since_the_reactants": "Ga58–O67 formed, and O67–Zn73 parted"}, {"state": "the surface after the step", "is": "a minimum", "bonded_neighbours_Å": {"O66": "Mo105 1.76, Ga81 2.00", "Mo105": "O66 1.76, O97 1.78, F108 1.85, F106 1.87, F110 1.94, F109 2.21"}, "bader_charges_e": {"O66": -0.94, "Mo105": 2.96}, "gap_eV": {"r²SCAN+rVV10": 1.39, "HSE06-D3(BJ)": 2.5}, "band_edges_from_the_vacuum_eV": {"r²SCAN+rVV10": {"highest_filled": -6.07, "lowest_empty": -4.68}, "HSE06-D3(BJ)": {"highest_filled": -6.88, "lowest_empty": -4.38}}, "dipole_e_Å": -0.41, "other_bonds_since_the_reactants": "Ga58–O67 formed, and O67–Zn73 parted"}, {"state": "the leaving gas", "is": "a molecule of HF", "lengths_Å": {"H101–F107": 0.92}, "stiff_vibrations_per_cm": [4092], "bonded_neighbours_Å": {"H101": "F107 0.92", "F107": "H101 0.92"}, "bader_charges_e": {"H101": 0.72, "F107": -0.72}, "homo_lumo_gap_eV": {"r²SCAN+rVV10": 9.74, "HSE06-D3(BJ)": 10.74}}]}, "structures": {"about": "Positions in Å of the reacting groups and the atoms that hold them, with the vacuum along +z. The slab is periodic in its plane, so two bonded atoms may be printed a cell apart. The minima and saddles are r²SCAN+rVV10's.", "the path's start": "O66 6.56 5.91 16.12; Ga81 8.45 6.36 16.40; O97 6.03 8.45 16.97; H101 6.16 5.89 15.23; Mo105 5.46 6.87 17.55; F106 3.77 7.55 18.04; F107 5.03 5.07 18.01; F108 5.66 7.14 19.37; F109 7.52 6.56 18.06; F110 4.31 6.56 16.03", "the saddle": "O66 6.74 5.71 16.93; Ga81 8.51 6.41 16.48; O97 5.93 8.76 16.97; H101 5.94 4.99 17.25; Mo105 5.66 7.15 17.58; F106 3.90 7.51 18.09; F107 4.85 5.00 17.87; F108 5.83 7.01 19.40; F109 7.74 7.51 17.96; F110 4.74 6.75 15.96", "the path's end": "O66 6.83 5.90 17.26; Ga81 8.49 6.52 16.37; O97 5.88 8.97 16.91; H101 6.10 4.51 17.70; Mo105 5.84 7.37 17.64; F106 4.10 7.19 18.28; F107 5.56 3.82 18.06; F108 6.13 7.53 19.45; F109 7.90 7.94 17.72; F110 4.89 6.81 16.06"}, "notes_on_the_results": {"doubts": ["The program warned of the lowest product in HSE06-D3(BJ) (dispersion reference change).", "This path's product lies 0.6 eV above the lowest that was found in r²SCAN+rVV10, so the rise to it is this path's alone, and the step's may be far lower."]}, "run_times": ["search for the lowest product with the learned potential PET-MAD and D3(BJ), 2 runs (110 to 112 atoms): 535 to 564 s each on 16 vCPUs (AMD EPYC).", "first guesses at the step's saddles with the learned potential PET-MAD and D3(BJ), 2 runs (110 to 112 atoms): 448 to 661 s each on 16 vCPUs (AMD EPYC).", "relaxations with a learned potential, and not DFT, 2 runs (108 to 110 atoms): 23 to 42 s each on one shared H100.", "checks of the proposed structures with the learned potential PET-MAD and D3(BJ), 3 runs (110 to 112 atoms): 40 to 155 s each on 8 vCPUs (AMD EPYC, Intel Xeon).", "r²SCAN+rVV10 relaxation in our DFT code, with the learned potential PET-MAD choosing the steps, 12 runs (105 to 110 atoms): 38 to 352 s each on 16 vCPUs (AMD EPYC, AMD EPYC 9755, Intel Xeon).", "r²SCAN+rVV10 single point in our DFT code, with a search for lower electronic states, 17 runs (105 to 110 atoms): 69 to 292 s each on 16 vCPUs (AMD EPYC, AMD EPYC 9755, Intel Xeon, Intel Xeon 6975P-C).", "r²SCAN+rVV10 relaxation of a molecule in our DFT code, with the learned potential PET-MAD choosing the steps, 2 runs (2 to 7 atoms): 20 to 45 s each on 8 vCPUs (AMD EPYC, Intel Xeon).", "r²SCAN+rVV10 single point of a molecule in our DFT code, with a search for lower electronic states, 2 runs (2 to 7 atoms): 27 to 53 s each on 8 vCPUs (AMD EPYC, Intel Xeon).", "relaxations with the learned potential PET-MAD and D3(BJ), 2 runs (108 to 110 atoms): 99 to 122 s each on 16 vCPUs (AMD EPYC).", "search for the step's paths with the learned potential PET-MAD and D3(BJ) (110 atoms): 7,257 s on 16 vCPUs (AMD EPYC).", "searches for saddles and their ends with a learned potential, and not DFT, 3 runs (110 atoms): 15 to 779 s each on one shared H100.", "turning groups about their bonds, with no energies: 2 s on 4 vCPUs (AMD EPYC).", "r²SCAN+rVV10 search for saddles and their ends in our DFT code, with the learned potential PET-MAD choosing the steps (110 atoms): 2,407 s on 16 vCPUs (AMD EPYC).", "rev-vdW-DF2 single point in our DFT code, with a search for lower electronic states, 2 runs (108 to 110 atoms): 61 to 90 s each on 16 vCPUs (AMD EPYC, AMD EPYC 9755).", "RPBE single point in our DFT code, with a search for lower electronic states, 2 runs (108 to 110 atoms): 66 to 75 s each on 16 vCPUs (AMD EPYC 9755, Intel Xeon).", "HSE06-D3(BJ) single point in our DFT code, with a search for lower electronic states, 2 runs (108 to 110 atoms): 15 s each on one H100.", "ωB97M-V single point in our DFT code, with a search for lower electronic states (108 atoms): 27 s on one H100.", "rev-vdW-DF2 single point of a molecule in our DFT code, with a search for lower electronic states (2 atoms): 31 s on 8 vCPUs (Intel Xeon).", "RPBE single point of a molecule in our DFT code, with a search for lower electronic states (2 atoms): 15 s on 8 vCPUs (Intel Xeon).", "HSE06-D3(BJ) single point of a molecule in our DFT code, with a search for lower electronic states (2 atoms): 27 s on 8 vCPUs (Intel Xeon).", "rev-vdW-DF2 single points on 3 structures in our DFT code, with a search for lower electronic states (110 atoms): 212 s on 16 vCPUs (AMD EPYC).", "RPBE single points on 3 structures in our DFT code, with a search for lower electronic states (110 atoms): 148 s on 16 vCPUs (AMD EPYC).", "HSE06-D3(BJ) single points on 3 structures in our DFT code, with a search for lower electronic states (110 atoms): 45 s on one H100.", "r²SCAN+rVV10 force constants by finite differences in our DFT code, 4 runs (108 to 110 atoms): 277 to 1,299 s each on 16 vCPUs (AMD EPYC, Intel Xeon).", "r²SCAN+rVV10 force constants by finite differences in our DFT code (2 atoms): 76 s on 8 vCPUs (Intel Xeon)."]}